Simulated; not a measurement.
{"property": "hyperfine couplings of a paramagnetic defect, as ESR and ENDOR would see them", "host": "β-Ga₂O₃", "formula": "Ga2O3", "defect": "Li on a site of Ga next to an interstitial Li", "symbol": "Li_Ga–Li_i", "charge": 0, "spin_S": "1/2", "lies_on": "site 1 of Ga's 2 kinds (4 O at a mean 1.84 Å in the crystal)", "method": "Every coupling is calculated by DFT, and not measured, in the plane-wave PAW program VASP 6.6.1 (a patched build), with the tensors as in Szász, Hornos, Marsman and Gali (Phys. Rev. B 88, 075202). Each is under its method's name: the screened hybrid HSE06; DD-PBE0, an unscreened hybrid with a share of 1/ε∞ = 0.265 of exact exchange (with ε∞ from r²SCAN in our DFT code); the meta-GGA r²SCAN; or the GGA PBEsol. With less exact exchange a trapped carrier tends to spread further. The cell has 170 sites, on r²SCAN's lattice from our DFT code, with the Γ point alone, a cutoff of 435 eV and the PAW files Ga_d_GW, Li_sv_GW and O. The starting structure and the spin came from an earlier search over sites, shapes and spins, in r²SCAN and HSE06 in our DFT code. HSE06 relaxed it at that spin, aiming at forces under 0.05 eV/Å. Each method was then made self-consistent at that one structure and spin, from HSE06's orbitals. The contact term includes VASP's perturbative term for the core's polarisation at O, which VASP finds with a GGA's potential in every method. It leaves out the frozen core's polarisation at Ga. The calculation is scalar-relativistic, with no spin–orbit coupling, and so has no g shift and no orbital term. It has no vibrations either. Nuclear spins, moments and abundances are from EasySpin's table, after Stone (IAEA INDC(NDS)-0658 and 0650).", "lab_check": "For nuclei other than transition-metal guests' own, the method passed its check against 73 measured couplings of 45 centres: HSE06's median error in a coupling's size was 7%, with 65 within 30%. DD-PBE0's was 7%, r²SCAN's 10% and PBEsol's 19%. HSE06's median error in 16 measured quadrupole couplings' sizes was 8%, and 58 of 71 centres had the point group of their source's model. Signs weren't checked, and many of the measured values were read from abstracts or from others' tables. Another 8 measured centres have no finished calculation.", "known_error": "In tests in HSE06 on a few centres, the largest coupling of the atom with the most spin changed by up to 7% in a cell twice as large (5 centres, in SiC, AlN, Si₃N₄ and HfO₂), by up to 3% with a higher cutoff and finer grids (9 centres), and by under 1% when relaxed further (10). In the first two of those tests, weaker couplings changed by up to 11% and 6%. All of those were at the Γ point. For five more centres in smaller cells of InGaZnO₄, In₂O₃ and ZnO, three of them at a mean-value point, the higher cutoff and finer grids changed none by over 4%. In narrower gaps the spin reaches further, and the errors are larger: for Se⁺ in Si, in PBEsol, 512 sites on a mesh changed the nearest Si's coupling by about 20%, and a weaker one by over a factor of two. Each PAW file was tested on a few small radicals or free ions, against all-electron X2C in PySCF in the same functional, with the coupling's operator by our own code. Each isotope below has VASP's error in a for the worst test with s-like spin, and for the worst with pure p or d spin, whose a comes from polarisation alone, where there was such a test. Those errors are percentages of the all-electron HSE06 value, and a positive one lies on the side away from zero. With p or d spin, much of r²SCAN's and PBEsol's difference from HSE06 in a is this error in the core's treatment, so b and the atoms' spins compare the functionals more fairly. The field gradients weren't tested in that way. Quadrupole couplings of B, Zn, Ga, Ge and In may be somewhat off. Searching 61 defects again, with three times the random moves, found a lower state at 7 of their 183 stable charges (4%).", "definitions": "Couplings are for H = S·A·I, with the state's whole spin S, and include the sign of the isotope's magnetic moment. The isotropic part a is the contact term. The axial part b is half of the dipolar principal value of largest size, so an axial tensor has a + 2b along its axis and a − b across it. At g = 2, 28.0 MHz splits a line by 1 mT. Vzz is the electric field gradient's principal value of largest size, and η is |Vxx − Vyy|/|Vzz|. In the methods other than HSE06, b and Vzz are from the principal values whose axes lie nearest to HSE06's. An atom's spin is the net spin, in electrons, of all the space that is nearer to it than to any other atom, so a vacancy's is shared among its neighbours. The parts by angular momentum are those within its PAW sphere, which misses much of a diffuse orbital and can take in some of a neighbour's. Places are in Å from the defect's middle. They and the axes are in the Cartesian frame of the primitive cell below. A small v is a vacancy.", "notes": ["The search met a lower state, at this charge or another, in which the host had rearranged further or another defect had formed. That state wasn't taken as a start.", "The quadrupole coupling of Li may be somewhat too large. "], "structure_in_HSE06": {"in_words": "One Li lies between the sites, with 4 O at 1.79 to 2.10 Å, 1 Li at 2.24 Å and 1 Ga at 2.54 Å. One Li lies between the sites, with 3 O at 1.79 to 1.95 Å, 1 Li at 2.24 Å and 1 Ga at 2.49 Å. A 4-fold site of Ga is empty, 1.19 Å from the Li and 1.30 Å from the Li. Those two atoms are 2.24 Å apart.", "atoms_as_element_x_y_z_spin": ["Li -1.06 -0.19 0.31 0.00", "Li 1.09 0.39 0.00 0.00", "O 0.36 -0.19 1.53 0.00", "O -1.05 1.34 -0.63 0.00", "O 1.44 -0.20 -1.70 0.00", "O -1.06 -1.79 -0.70 0.80", "O 2.80 1.28 0.25 0.00", "O -3.15 -0.22 0.24 0.01", "Ga 3.27 -0.23 -1.02 0.00", "Ga -2.89 -0.20 2.07 0.00", "O -1.83 -1.70 2.24 0.02", "O -1.87 1.31 2.31 0.00", "Ga -2.89 1.36 -0.94 0.00"]}, "spin_on_all_atoms_by_element": {"HSE06": {"Ga": -0.02, "Li": 0.0, "O": 1.02}, "DD-PBE0": {"Ga": -0.02, "Li": 0.0, "O": 1.02}, "r²SCAN": {"Ga": -0.02, "Li": 0.0, "O": 1.02}, "PBEsol": {"Ga": -0.01, "Li": 0.0, "O": 1.02}}, "isotopes": {"⁷Li": {"I": "3/2", "γ/2π_MHz/T": 16.548, "Q_barn": -0.04, "natural_abundance_percent": 92.41, "tests_on_radicals": {"with s-like spin": {"all_electron_a_in_HSE06_MHz": 385, "VASP's_error_percent": {"HSE06": -5, "r²SCAN": -7, "PBEsol": -4}}}}, "¹⁷O": {"I": "5/2", "γ/2π_MHz/T": -5.774, "Q_barn": -0.0256, "natural_abundance_percent": 0.038, "tests_on_radicals": {"with s-like spin": {"all_electron_a_in_HSE06_MHz": -275, "VASP's_error_percent": {"HSE06": 3, "r²SCAN": 15, "PBEsol": 6}}, "with pure p spin": {"all_electron_a_in_HSE06_MHz": -58.8, "VASP's_error_percent": {"HSE06": 5, "r²SCAN": 69, "PBEsol": 19}}, "VASP's_error_in_b_in_HSE06_percent": 2}}, "⁶⁹Ga": {"I": "3/2", "γ/2π_MHz/T": 10.248, "Q_barn": 0.171, "natural_abundance_percent": 60.108, "tests_on_radicals": {"with s-like spin": {"all_electron_a_in_HSE06_MHz": 1783, "VASP's_error_percent": {"HSE06": -1, "r²SCAN": -3, "PBEsol": 0}}, "with pure p spin": {"all_electron_a_in_HSE06_MHz": -310, "VASP's_error_percent": {"HSE06": 22, "r²SCAN": 31, "PBEsol": 5}}, "VASP's_error_in_b_in_HSE06_percent": -2}}}, "about_the_shells": "No symmetry was imposed on the runs. The approximate point group has those of the crystal's operations that keep the nearby atoms within 0.07 Å (0.2 Å in a flexible network, if its bonds match), and the main spins and their couplings within 15%, in HSE06 or on a mesh if one was run. Spins and tensors are averaged over it, since the supercell and its k-point often have less symmetry than the defect. Where they split like nuclei by more than that, the group found is too low. A shell is the nuclei of one element that lie about as far from the defect's middle and whose principal values match within about 5% of the largest, by symmetry or by chance. Its values are their mean, and its place, neighbours and axis are those of one of them. Only the defect's own atoms, those with the most spin and the most strongly coupled are given, and none that lies nearly as close to the defect's image in the next cell. The values are for one frozen structure, whose spin can be gathered on fewer atoms than ESR finds. A real centre that hops or tunnels between like distortions shows their average, and one on another of the host's sites may differ.", "approximate_point_group": "C1", "shells": [{"nucleus": "⁷Li", "count": 1, "role": "the defect's own", "place_Å": "-1.06 -0.19 0.31", "from_the_nearest_atom_with_the_most_spin_Å": 1.9, "neighbours": "4 O at 1.79 to 2.10 Å, 1 Li at 2.24 Å and 1 Ga at 2.54 Å", "spin_on_each_atom": {"HSE06": 0.001, "DD-PBE0": 0.001, "r²SCAN": -0.001, "PBEsol": 0.0}, "isotropic_a_MHz": {"HSE06": -1.2, "DD-PBE0": -1.16, "PBEsol": -0.63}, "axial_b_MHz": {"HSE06": 3.27, "DD-PBE0": 3.31, "r²SCAN": 2.89, "PBEsol": 2.31}, "principal_values_in_HSE06_MHz": [5.34, -4.73, -4.19], "axis_of_b_in_HSE06": "0.03 0.88 0.47", "quadrupole_coupling_eQVzz/h_MHz": {"HSE06": -0.28, "DD-PBE0": -0.28, "r²SCAN": -0.28, "PBEsol": -0.28}, "η_in_HSE06": 0.6}, {"nucleus": "⁷Li", "count": 1, "role": "the defect's own", "place_Å": "1.09 0.39 0.00", "from_the_nearest_atom_with_the_most_spin_Å": 3.14, "neighbours": "3 O at 1.79 to 1.95 Å, 1 Li at 2.24 Å and 1 Ga at 2.49 Å", "spin_on_each_atom": {"HSE06": 0.0, "DD-PBE0": 0.0, "r²SCAN": 0.0, "PBEsol": 0.0}, "isotropic_a_MHz": {"HSE06": -0.04, "DD-PBE0": -0.04, "PBEsol": -0.26}, "axial_b_MHz": {"HSE06": 0.77, "DD-PBE0": 0.78, "r²SCAN": 0.69, "PBEsol": 0.53}, "principal_values_in_HSE06_MHz": [1.49, -0.9, -0.72], "axis_of_b_in_HSE06": "0.67 0.69 0.26", "quadrupole_coupling_eQVzz/h_MHz": {"HSE06": 0.33, "DD-PBE0": 0.34, "r²SCAN": 0.33, "PBEsol": 0.32}, "η_in_HSE06": 0.92}, {"nucleus": "¹⁷O", "count": 1, "role": "the one with the most spin in HSE06", "place_Å": "-1.06 -1.79 -0.70", "neighbours": "2 Ga at 1.88 to 2.00 Å and 1 Li at 1.90 Å", "spin_on_each_atom": {"HSE06": 0.805, "DD-PBE0": 0.816, "r²SCAN": 0.717, "PBEsol": 0.572}, "spin_in_its_sphere_in_HSE06": {"s": 0.014, "p": 0.655}, "isotropic_a_MHz": {"HSE06": -66.7, "DD-PBE0": -68.0, "r²SCAN": -105, "PBEsol": -34.2}, "core's_part_of_a_in_HSE06_MHz": 105, "axial_b_MHz": {"HSE06": -124, "DD-PBE0": -125, "r²SCAN": -111, "PBEsol": -87.0}, "principal_values_in_HSE06_MHz": [-314, 58.2, 55.5], "axis_of_b_in_HSE06": "-0.33 -0.16 0.93", "quadrupole_coupling_eQVzz/h_MHz": {"HSE06": -12.6, "DD-PBE0": -12.8, "r²SCAN": -10.7, "PBEsol": -7.18}, "η_in_HSE06": 0.59}, {"nucleus": "⁶⁹Ga", "count": 1, "place_Å": "0.04 -3.26 -0.31", "from_the_nearest_atom_with_the_most_spin_Å": 1.88, "neighbours": "4 O at 1.81 to 1.88 Å", "spin_on_each_atom": {"HSE06": -0.005, "DD-PBE0": -0.005, "r²SCAN": -0.006, "PBEsol": -0.003}, "spin_in_its_sphere_in_HSE06": {"s": -0.005, "p": -0.009, "d": 0.005}, "isotropic_a_MHz": {"HSE06": -79.4, "DD-PBE0": -79.2, "r²SCAN": -80.1, "PBEsol": -65.7}, "axial_b_MHz": {"HSE06": 1.37, "DD-PBE0": 1.41, "r²SCAN": 1.29, "PBEsol": 1.25}, "principal_values_in_HSE06_MHz": [-81.8, -79.6, -76.6], "quadrupole_coupling_eQVzz/h_MHz": {"HSE06": -24.9, "DD-PBE0": -25.2, "r²SCAN": -22.9, "PBEsol": -20.8}, "η_in_HSE06": 0.74}, {"nucleus": "¹⁷O", "count": 1, "place_Å": "-0.48 -1.73 -3.14", "from_the_nearest_atom_with_the_most_spin_Å": 2.5, "neighbours": "3 Ga at 1.85 to 1.99 Å", "spin_on_each_atom": {"HSE06": 0.133, "DD-PBE0": 0.126, "r²SCAN": 0.168, "PBEsol": 0.186}, "spin_in_its_sphere_in_HSE06": {"s": 0.005, "p": 0.119}, "isotropic_a_MHz": {"HSE06": -33.4, "DD-PBE0": -33.5, "r²SCAN": -39.5, "PBEsol": -23.0}, "core's_part_of_a_in_HSE06_MHz": 19.8, "axial_b_MHz": {"HSE06": -23.4, "DD-PBE0": -22.4, "r²SCAN": -28.6, "PBEsol": -30.0}, "principal_values_in_HSE06_MHz": [-80.3, -10.1, -9.98], "axis_of_b_in_HSE06": "-0.24 -0.01 0.97", "quadrupole_coupling_eQVzz/h_MHz": {"HSE06": 3.38, "DD-PBE0": 3.5, "r²SCAN": 2.63, "PBEsol": 2.51}, "η_in_HSE06": 0.08}, {"nucleus": "⁶⁹Ga", "count": 1, "place_Å": "-3.04 -1.74 -0.97", "from_the_nearest_atom_with_the_most_spin_Å": 2.0, "neighbours": "6 O at 1.93 to 2.06 Å", "spin_on_each_atom": {"HSE06": -0.006, "DD-PBE0": -0.006, "r²SCAN": -0.007, "PBEsol": -0.005}, "spin_in_its_sphere_in_HSE06": {"s": -0.004, "p": -0.006, "d": 0.001}, "isotropic_a_MHz": {"HSE06": -62.9, "DD-PBE0": -62.4, "r²SCAN": -63.6, "PBEsol": -56.2}, "axial_b_MHz": {"HSE06": 0.34, "DD-PBE0": 0.36, "r²SCAN": 0.32, "PBEsol": 0.28}, "principal_values_in_HSE06_MHz": [-63.3, -63.1, -62.2], "axis_of_b_in_HSE06": "0.63 0.45 0.63", "quadrupole_coupling_eQVzz/h_MHz": {"HSE06": 11.6, "DD-PBE0": 11.6, "r²SCAN": 11.4, "PBEsol": 12.0}, "η_in_HSE06": 0.22}, {"nucleus": "⁶⁹Ga", "count": 1, "place_Å": "-1.43 -3.24 -3.60", "from_the_nearest_atom_with_the_most_spin_Å": 3.26, "neighbours": "4 O at 1.82 to 1.87 Å", "spin_on_each_atom": {"HSE06": -0.002, "DD-PBE0": -0.002, "r²SCAN": -0.002, "PBEsol": -0.001}, "spin_in_its_sphere_in_HSE06": {"s": -0.001, "p": -0.002, "d": 0.001}, "isotropic_a_MHz": {"HSE06": -16.6, "DD-PBE0": -16.0, "r²SCAN": -23.2, "PBEsol": -22.2}, "axial_b_MHz": {"HSE06": 0.48, "DD-PBE0": 0.48, "r²SCAN": 0.62, "PBEsol": 0.67}, "principal_values_in_HSE06_MHz": [-17.2, -16.9, -15.6], "axis_of_b_in_HSE06": "-0.11 0.27 0.96", "quadrupole_coupling_eQVzz/h_MHz": {"HSE06": 16.1, "DD-PBE0": 16.1, "r²SCAN": 15.7, "PBEsol": 15.7}, "η_in_HSE06": 0.92}, {"nucleus": "⁶⁹Ga", "count": 1, "place_Å": "-1.43 -0.19 -3.58", "from_the_nearest_atom_with_the_most_spin_Å": 3.31, "neighbours": "4 O at 1.82 to 1.86 Å", "spin_on_each_atom": {"HSE06": -0.002, "DD-PBE0": -0.002, "r²SCAN": -0.002, "PBEsol": -0.001}, "spin_in_its_sphere_in_HSE06": {"s": -0.001, "p": -0.002, "d": 0.001}, "isotropic_a_MHz": {"HSE06": -16.5, "DD-PBE0": -15.9, "r²SCAN": -22.9, "PBEsol": -23.4}, "axial_b_MHz": {"HSE06": 0.48, "DD-PBE0": 0.48, "r²SCAN": 0.62, "PBEsol": 0.69}, "principal_values_in_HSE06_MHz": [-17.2, -16.9, -15.6], "axis_of_b_in_HSE06": "-0.17 -0.26 0.95", "quadrupole_coupling_eQVzz/h_MHz": {"HSE06": 16.2, "DD-PBE0": 16.2, "r²SCAN": 16.0, "PBEsol": 16.1}, "η_in_HSE06": 0.6}], "agreement_between_methods": {"about": "Each is against HSE06. The overlap is 1 − Σ|s − s′|/Σ(|s| + |s′|) over all atoms, and is 1 where their spins are the same. The counts and the mean are over the shells above that have a principal value of 5 MHz or more in HSE06, and the mean is of the changes' sizes, in the principal value whose axis lies nearest to that of HSE06's largest. DD-PBE0 has nearly HSE06's share of exact exchange in this host, so their agreement is little test.", "DD-PBE0": {"overlap_of_the_atoms'_spins": 0.99, "shells_with_the_same_sign_of_a": "7 of 7", "same_strongest_shell": true, "mean_change_in_the_largest_principal_value_percent": 2}, "r²SCAN": {"overlap_of_the_atoms'_spins": 0.91, "shells_with_the_same_sign_of_a": "6 of 6", "same_strongest_shell": true, "mean_change_in_the_largest_principal_value_percent": 18}, "PBEsol": {"overlap_of_the_atoms'_spins": 0.77, "shells_with_the_same_sign_of_a": "7 of 7", "same_strongest_shell": true, "mean_change_in_the_largest_principal_value_percent": 24}}, "host_crystal": {"space_group": "C2/m", "primitive_cell_Å": ["0.0000 3.0398 0.0000", "-1.3888 0.0000 5.6410", "6.1283 -1.5199 0.0022"], "supercell_matrix": [[-2, -2, -1], [-4, 1, 0], [1, -1, -2]], "nearest_image_Å": 12.6}, "run_times": ["a rough start in PBEsol or PBEsol+U, an HSE06 relaxation, and the couplings in HSE06 and then in the three other methods, in VASP (171 atoms): 6,509 s on 32 vCPUs (AMD EPYC)."]}